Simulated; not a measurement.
{"material": "amorphous La₀.₇Al₀.₃O₁.₅ on SiGe", "family": "amorphous insulators on silicon, germanium and other cubic channels", "design": {"channel": "SiGe", "host": "La", "guest": "Al", "share": 0.3, "nitrogen": 0}, "what": "one cell of amorphous La₀.₇Al₀.₃O₁.₅", "formula": "Al12La28O60", "method": "Quenched from the melt with the learned potential PET-MAD, which also gave the vibrations, and relaxed with its cell in r²SCAN (our DFT code). The gap with vibrations is from one snapshot, so its difference from the gap at rest is noisy. A gap is at Γ. It passes over one filled level for every 20 anions, and up to as many empty ones that are spread over fewer than ten atoms. The optical permittivity is from r²SCAN in VASP.", "check_against_measurements": {"summary": "This method failed its check, against internal photoemission from one group on 12 channels and photoemission from seven groups on silicon. Between channels, a change in the insulator's conduction edge over the channel's valence edge was 0.68 eV off (root mean square), where 0.5 was allowed and predicting no change gives 0.70. A change of insulator was 0.69 eV off for electrons, against 0.64, and 0.87 for holes, against 0.92. Without silica, both were about twice as far off as predicting no change. Against internal photoemission, the conduction edges of insulators other than silica lay 0.5 eV too low on silicon, on average, and 0.5 eV too high on germanium. Barriers for holes were 0.7 eV too high on average, and Al₂O₃'s and HfO₂'s on silicon 0.9 to 2.3 eV too high. Nine of the alloy channels weren't compared, SiGe among them. The channel's gap, which the barrier for electrons subtracts, is unchecked, as are the density, the permittivity and the bonds.", "properties": {}}, "caveats": ["By our own rule, a cell is partly crystallised if its cations' strongest Bragg peak is over half a perfect crystal's. Glassy ones have 0.15 to 0.4 of it, and some lie between.", "The hybrid's gaps of these glasses can miss those of real films by about 2 eV either way. Silica's is 9.9 eV against a measured 8.9 (Afanas'ev and Stesmans, 2000)."], "quench_ps": 14.1, "partly_crystallised": false, "density_g_cm3": 5.306, "optical_permittivity_zz": 3.713, "gap_ev": {"r2scan": 4.095, "hse06": 5.117, "dielectric_dependent_pbe0": 6.029, "dielectric_dependent_pbe0_with_vibrations": 5.659}, "cations": {"Al": {"anions_around": 4.0, "median_bond_angstrom": 1.767}, "La": {"anions_around": 6.607, "median_bond_angstrom": 2.485}}, "largest_force_left_ev_angstrom": 0.043, "structure_from_learned_potential": {"lattice_angstrom": [[11.704, 0.0, 0.0], [0.0, 11.704, 0.0], [0.0, 0.0, 11.704]], "sites_fractional": [["Al", 0.2385, 0.7822, 0.6272], ["O", 0.0108, 0.3717, 0.165], ["O", 0.1326, 0.9361, 0.3426], ["La", 0.8189, 0.216, 0.4564], ["Al", 0.1253, 0.2479, 0.4664], ["La", 0.7053, 0.0602, 0.1349], ["La", 0.5943, 0.8716, 0.7632], ["La", 0.316, 0.0053, 0.3989], ["O", 0.9645, 0.6367, 0.4669], ["O", 0.658, 0.2166, 0.9987], ["O", 0.1161, 0.3637, 0.7584], ["La", 0.5993, 0.5133, 0.34], ["O", 0.7552, 0.9055, 0.2625], ["La", 0.8114, 0.6985, 0.1839], ["O", 0.2337, 0.4896, 0.08], ["La", 0.7824, 0.7116, 0.5144], ["La", 0.121, 0.7715, 0.8459], ["O", 0.1644, 0.2745, 0.9695], ["Al", 0.1412, 0.2203, 0.7109], ["La", 0.958, 0.9871, 0.6526], ["O", 0.6762, 0.6925, 0.336], ["O", 0.3779, 0.6286, 0.1776], ["La", 0.9928, 0.4702, 0.3517], ["O", 0.8551, 0.1927, 0.1994], ["La", 0.0202, 0.1237, 0.96], ["Al", 0.4038, 0.0074, 0.1299], ["O", 0.6695, 0.1365, 0.3357], ["O", 0.4964, 0.0457, 0.7621], ["La", 0.6541, 0.9838, 0.4593], ["Al", 0.5677, 0.5846, 0.9642], ["Al", 0.9969, 0.232, 0.2162], ["O", 0.68, 0.5393, 0.5224], ["La", 0.9429, 0.9785, 0.28], ["O", 0.0648, 0.181, 0.5854], ["Al", 0.5558, 0.3242, 0.0371], ["Al", 0.8481, 0.932, 0.9099], ["O", 0.0979, 0.8433, 0.6141], ["La", 0.2647, 0.2484, 0.1317], ["O", 0.5938, 0.3521, 0.184], ["O", 0.617, 0.649, 0.8338], ["La", 0.5199, 0.7823, 0.2089], ["O", 0.3117, 0.8144, 0.5012], ["O", 0.538, 0.7503, 0.6095], ["O", 0.3902, 0.1144, 0.233], ["O", 0.6201, 0.4426, 0.9681], ["La", 0.1628, 0.88, 0.127], ["La", 0.496, 0.2427, 0.3339], ["O", 0.0853, 0.1243, 0.1625], ["O", 0.5388, 0.9557, 0.1027], ["O", 0.9334, 0.8357, 0.8293], ["O", 0.8795, 0.0249, 0.463], ["O", 0.8803, 0.3944, 0.5362], ["La", 0.0439, 0.4455, 0.9715], ["O", 0.397, 0.4233, 0.6848], ["O", 0.3101, 0.0551, 0.0278], ["La", 0.1163, 0.7471, 0.4063], ["Al", 0.2811, 0.5206, 0.2257], ["O", 0.4148, 0.2965, 0.0013], ["O", 0.1779, 0.5704, 0.3223], ["O", 0.6802, 0.3916, 0.707], ["O", 0.8059, 0.5022, 0.2693], ["O", 0.8732, 0.5635, 0.0319], ["O", 0.0137, 0.2484, 0.3638], ["O", 0.8835, 0.9803, 0.0493], ["O", 0.2947, 0.8384, 0.7535], ["O", 0.5079, 0.3676, 0.4804], ["La", 0.31, 0.3809, 0.8534], ["O", 0.8364, 0.5833, 0.6775], ["Al", 0.4531, 0.7576, 0.4861], ["Al", 0.3164, 0.6145, 0.0386], ["O", 0.7515, 0.8748, 0.6236], ["La", 0.0397, 0.5174, 0.6482], ["O", 0.6256, 0.6577, 0.0842], ["La", 0.5398, 0.5528, 0.6751], ["O", 0.9916, 0.7818, 0.2372], ["O", 0.2946, 0.2085, 0.7297], ["O", 0.1231, 0.9383, 0.9512], ["La", 0.3007, 0.0292, 0.833], ["O", 0.2595, 0.2008, 0.4265], ["O", 0.3453, 0.3994, 0.2833], ["La", 0.3183, 0.4603, 0.4901], ["O", 0.0264, 0.5928, 0.8356], ["O", 0.7222, 0.8547, 0.9101], ["O", 0.1289, 0.3982, 0.4966], ["O", 0.8956, 0.3066, 0.9323], ["La", 0.7493, 0.2344, 0.8186], ["O", 0.8563, 0.0604, 0.8271], ["O", 0.2084, 0.6329, 0.615], ["Al", 0.7722, 0.461, 0.6127], ["O", 0.4453, 0.614, 0.4409], ["O", 0.2186, 0.7228, 0.0137], ["La", 0.8213, 0.6629, 0.8627], ["O", 0.4831, 0.0967, 0.4876], ["O", 0.3415, 0.8922, 0.2074], ["O", 0.7051, 0.1611, 0.6078], ["La", 0.4991, 0.2125, 0.64], ["O", 0.4167, 0.5748, 0.9368], ["O", 0.1015, 0.0941, 0.7832], ["La", 0.7906, 0.3845, 0.1044], ["O", 0.5033, 0.8655, 0.3936]]}, "structure_after_r2scan": {"lattice_angstrom": [[11.674, 0.223, -0.316], [0.223, 11.717, -0.432], [-0.316, -0.432, 11.863]], "sites_fractional": [["Al", 0.2464, 0.7865, 0.6342], ["O", 0.0278, 0.364, 0.1693], ["O", 0.1423, 0.9303, 0.3274], ["La", 0.8585, 0.206, 0.4823], ["Al", 0.1331, 0.2486, 0.476], ["La", 0.715, 0.061, 0.1241], ["La", 0.5836, 0.8852, 0.7505], ["La", 0.3283, 0.9984, 0.394], ["O", 0.9665, 0.6374, 0.4745], ["O", 0.6541, 0.2034, 0.9978], ["O", 0.1006, 0.3763, 0.7643], ["La", 0.588, 0.5231, 0.3219], ["O", 0.7398, 0.8983, 0.2523], ["La", 0.8078, 0.6903, 0.1854], ["O", 0.2279, 0.5033, 0.0795], ["La", 0.7774, 0.705, 0.5151], ["La", 0.1225, 0.7731, 0.841], ["O", 0.1578, 0.2732, 0.9623], ["Al", 0.1161, 0.229, 0.7189], ["La", 0.9306, 0.9808, 0.6676], ["O", 0.672, 0.6949, 0.3366], ["O", 0.3764, 0.6371, 0.1871], ["La", 0.9935, 0.4705, 0.3517], ["O", 0.87, 0.1932, 0.166], ["La", 0.0058, 0.1308, 0.9624], ["Al", 0.4104, 0.0248, 0.1353], ["O", 0.7062, 0.1411, 0.3411], ["O", 0.4796, 0.0555, 0.7426], ["La", 0.6714, 0.9778, 0.4409], ["Al", 0.5625, 0.5688, 0.9628], ["Al", 0.0085, 0.2264, 0.2137], ["O", 0.6785, 0.5291, 0.5068], ["La", 0.9411, 0.9663, 0.2783], ["O", 0.0544, 0.199, 0.5817], ["Al", 0.5521, 0.3134, 0.0363], ["Al", 0.8441, 0.9209, 0.9161], ["O", 0.1003, 0.8413, 0.6241], ["La", 0.2624, 0.2623, 0.128], ["O", 0.5952, 0.3491, 0.1819], ["O", 0.615, 0.6178, 0.8379], ["La", 0.5283, 0.7951, 0.205], ["O", 0.3121, 0.8207, 0.5108], ["O", 0.5349, 0.7389, 0.615], ["O", 0.3909, 0.136, 0.2392], ["O", 0.6113, 0.4233, 0.9652], ["La", 0.1732, 0.9131, 0.1156], ["La", 0.5244, 0.244, 0.3398], ["O", 0.1024, 0.1217, 0.1548], ["O", 0.5443, 0.9692, 0.1094], ["O", 0.9259, 0.8282, 0.8251], ["O", 0.8913, 0.9911, 0.4617], ["O", 0.893, 0.4019, 0.5247], ["La", 0.0375, 0.4482, 0.9667], ["O", 0.4005, 0.4099, 0.701], ["O", 0.3106, 0.0559, 0.0304], ["La", 0.1089, 0.757, 0.4159], ["Al", 0.2795, 0.5334, 0.2274], ["O", 0.4083, 0.2929, 0.0004], ["O", 0.1776, 0.5762, 0.3283], ["O", 0.6996, 0.3889, 0.6878], ["O", 0.8093, 0.503, 0.2622], ["O", 0.8674, 0.5591, 0.0269], ["O", 0.0282, 0.2343, 0.3607], ["O", 0.8928, 0.9542, 0.0585], ["O", 0.3029, 0.8468, 0.763], ["O", 0.4898, 0.3668, 0.4895], ["La", 0.306, 0.3886, 0.8599], ["O", 0.8349, 0.5869, 0.6719], ["Al", 0.4521, 0.7562, 0.4884], ["Al", 0.3131, 0.6227, 0.0465], ["O", 0.7365, 0.8812, 0.616], ["La", 0.044, 0.5269, 0.648], ["O", 0.6153, 0.6454, 0.0886], ["La", 0.5427, 0.5339, 0.6665], ["O", 0.9717, 0.7729, 0.2633], ["O", 0.2691, 0.2104, 0.7359], ["O", 0.1222, 0.9503, 0.9338], ["La", 0.2851, 0.039, 0.8366], ["O", 0.2724, 0.1898, 0.4731], ["O", 0.3452, 0.4083, 0.2784], ["La", 0.3146, 0.4753, 0.4808], ["O", 0.0271, 0.5975, 0.8413], ["O", 0.7148, 0.8501, 0.9052], ["O", 0.1358, 0.4001, 0.496], ["O", 0.8878, 0.3071, 0.9273], ["La", 0.7371, 0.2339, 0.8109], ["O", 0.8377, 0.053, 0.8538], ["O", 0.2224, 0.6353, 0.6204], ["Al", 0.7791, 0.4615, 0.5986], ["O", 0.4409, 0.6146, 0.4323], ["O", 0.2223, 0.7377, 0.0145], ["La", 0.8156, 0.6585, 0.861], ["O", 0.5062, 0.0977, 0.4693], ["O", 0.3541, 0.9121, 0.2053], ["O", 0.7941, 0.1421, 0.6379], ["La", 0.4298, 0.211, 0.621], ["O", 0.409, 0.5692, 0.9462], ["O", 0.0711, 0.1075, 0.7794], ["La", 0.7907, 0.3786, 0.0982], ["O", 0.5001, 0.859, 0.4012]]}, "run_times": ["r²SCAN and HSE06 on the channel's crystal in our DFT code (8 atoms): 40 s on 16 vCPUs (AMD EPYC).", "melt, quench and vibrations of the glass with PET-MAD, 6 runs (100 atoms): 1,392 to 1,941 s each on 4 vCPUs (AMD EPYC).", "r²SCAN relaxation of the glass in our DFT code, 6 runs (100 atoms): 110 to 1,092 s each on 16 vCPUs (AMD EPYC, Intel Xeon).", "levels of the glass in our DFT code, once with HSE06 and twice with dielectric-dependent PBE0, 6 runs (100 atoms): 223 to 820 s each on 16 vCPUs (AMD EPYC, Intel Xeon).", "melt and quench of the insulator on the channel with PET-MAD, 10 runs (219 atoms): 545 to 1,950 s each on 16 vCPUs (AMD EPYC, Intel Xeon).", "r²SCAN relaxation of the stack in our DFT code, 10 runs (219 atoms): 144 to 429 s each on 16 vCPUs (AMD EPYC, Intel Xeon)."]}